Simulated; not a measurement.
{"formula": "K2SnF4", "space_group": "Fdd2", "property": "effective masses", "method": {"name": "r²SCAN without spin–orbit coupling or phonons, as the bare bands' conductivity masses, averaged over each edge's carriers at 300 K", "program": "The DFT code and BoltzTraP2 26.3.1", "known_error": "In our tests against HSE06 with spin–orbit coupling, r²SCAN's mean masses were 8% off for the electrons of 12 semiconductors and 13% off for the holes of nine, which were mostly too light."}, "notes": ["A carrier's mass is the harmonic mean over directions.", "The distance to the next band is the least at one k-point, among the states within 0.1 eV of the edge.", "Coordinates of k are in the reciprocal axes of the conventional cell.", "The remaining notes are on the crystal's structure and ground state.", "The gap of a halide in r²SCAN is typically 25 to 35% too narrow, by our tests."], "values": {"electron_mass_mₑ": 1.2, "electron_masses_by_direction_mₑ": {"along a": 1.1, "along c": 1.3, "along b": 1.4}, "electron_density_of_states_mass_mₑ": 2.1, "effective_density_of_conduction_states_at_300_K_per_cm3": 7.4e+19, "conduction_bottom_at": "near k = (1, 1, 0.07)", "distance_to_the_next_conduction_band_eV": 0.0, "hole_mass_mₑ": 1.0, "hole_masses_by_direction_mₑ": {"along b": 0.6, "along a": 1.0, "along c": 3.1}, "hole_density_of_states_mass_mₑ": 1.2, "effective_density_of_valence_states_at_300_K_per_cm3": 3.3e+19, "valence_top_at": "Γ", "distance_to_the_next_valence_band_eV": 1.56}, "structure": {"cell": {"a": 12.286, "b": 14.219, "c": 6.543}, "sites": [["K", "16b", 0.0581, 0.2186, 0], ["Sn", "8a", 0, 0, 0.3107], ["F", "16b", 0.0761, 0.3622, 0.7491], ["F", "16b", 0.1065, 0.0426, 0.0779]], "relaxed_in": "r²SCAN", "starting_structure": "a calculated one from the Alexandria database"}, "ground_state": {"method": "r²SCAN", "program": "dft", "energy_above_hull_meV_per_atom": 58, "magnetic_order": "none"}, "run_times": {"this_property": ["r²SCAN single point with band energies, 3 runs (14 atoms, 32 k-points): from 15 s (bands at 1 k-point) to 39 s (bands at 40 k-points) on 4 vCPUs (Intel Xeon), summing to 93 s.", "r²SCAN single point with band energies, 4 runs (14 atoms, 32 k-points): from 23 s (bands at 251 k-points) to 29 s (bands at 320 k-points) on 16 vCPUs (Intel Xeon), summing to 1.8 min.", "BoltzTraP2, band interpolation and Boltzmann transport (14 atoms, 3 bands, 586 irreducible k-points): 16 s on 4 vCPUs (Intel Xeon).", "Together these used 36 vCPU-minutes."]}}